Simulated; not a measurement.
{"formula": "NbC", "space_group": "Fm-3m", "property": "the elastic constants, and the bulk, shear and Young's moduli", "method": {"name": "small strains, starting from the crystal as relaxed in r²SCAN+D4", "program": "our DFT code", "run_in": "r²SCAN+D4", "as_run": ["Our DFT code strained the relaxed crystal, in r²SCAN+D4."], "in_general": "The cell is strained slightly along each independent direction, its atoms are relaxed, and the elastic constants are read from the stresses, in the ground state's own method and magnetic order. The moduli are Hill's means for a dense polycrystal at 0 K. They say how a perfect crystal gives at first, and nothing of when it yields or breaks. Our DFT code, VASP or ABINIT gives the forces and stresses, and our own scripts fit the constants to them. Outside our DFT code they also relax the atoms, and they correct VASP's stress for its cutoff."}, "notes": ["Our DFT code strained the relaxed crystal, in r²SCAN+D4."], "values": {"bulk_modulus_in_GPa": 317, "shear_modulus_in_GPa": 218, "Young's_modulus_in_GPa": 532}, "structure": {"cell": {"a": 4.473}, "sites": [["Nb", "4a", 0, 0, 0], ["C", "4b", 0.5, 0.5, 0.5]], "relaxed_in": "r²SCAN+D4", "starting_structure": "a measured one from the Crystallography Open Database"}, "notes_on_the_results": {"notes": ["Elastic constants in GPa (atoms relaxed under strains of about 2%): C₁₁ = 691, C₁₂ = 129, C₄₄ = 184.", "A polycrystal, by Hill's mean: bulk modulus 317 GPa, shear modulus 218 GPa, Young's modulus 532 GPa, Poisson's ratio 0.22.", "A scan of these strained cells with the program dftd4 found no sharp step in D4."]}, "run_times": {"this_calculation": ["Our DFT code, r²SCAN+D4 relaxation in a fixed cell for the elastic constants, 2 runs (2 atoms, 26×26×26 k-mesh, 1 step): 7 to 20 s each on 16 vCPUs.", "Our DFT code, r²SCAN+D4 relaxation in a fixed cell for the elastic constants (2 atoms, 26×26×26 k-mesh, 1 step): 5 s on 4 vCPUs (AMD EPYC).", "dftd4, D4 dispersion coefficients under strain (2 atoms): 1 s on 4 vCPUs (AMD EPYC).", "Together these used 7.6 vCPU-minutes."]}}